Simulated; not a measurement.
{"material": "Si₀.₉₀₆₂₅Sn₀.₀₉₃₇₅/Ge on Si₀.₂₅Ge₀.₇₅(001)", "family": "junctions of silicon, germanium and tin", "design": {"substrate": "Si0.25Ge0.75", "face": "001", "first": "Si0.90625Sn0.09375", "second": "Ge"}, "junction": "Si₀.₉₀₆₂₅Sn₀.₀₉₃₇₅/Ge on Si₀.₂₅Ge₀.₇₅(001)", "substrate": "Si0.25Ge0.75", "face": "001", "method": "VASP 6.6.1, with our DFT code for larger cells. Each layer is strained to the substrate's lattice and relaxed in r²SCAN+rVV10. Its band edges are HSE06's, plus the shift that spin–orbit coupling gives the valence edge in r²SCAN. A superlattice of the two, relaxed in r²SCAN, lines them up. An alloy's conduction edge is the centre of its lowest unfolded valley. An alloy's valence edge comes from the centre of its cell's three top levels, split again by the standard three-band formula, with its parents' calculated splitting under this strain and the cell's own strength of spin–orbit coupling. For the first layer, our DFT code then relaxed the small cell and several random ones of 256 atoms in r²SCAN+rVV10, under the same strain, and calculated their levels in HSE06. The random cells' mean edges take the place of the small cell's. They are lined up with that cell by the mean potential at their atoms. The two programs' energies are matched at the small cell's highest filled and lowest empty levels, and our DFT code's unfolded weights are scaled to match VASP's in the small cell. The superlattice, the spin–orbit shift and the structures that are shown are the small cell's. In each random cell, the top levels that the strain leaves within 0.1 eV of the highest are averaged and split again, and a valley's centre leaves out levels over 1 eV above its median.", "check_against_measurements": {"summary": "Against 19 measured junctions on (001), the barrier for holes missed by 0.10 eV on average, which passed narrowly. Most were measured by only one laboratory each, 17 have pure silicon as one side, and only three differ in tin, by up to 10%. The four barriers for electrons all join silicon to alloys with at most 35% germanium, so those in germanium-rich or tin alloys are unchecked, as are junctions of germanium with its tin alloys, the (110) face and the gaps.", "properties": {"barrier for holes": {"bar": "met", "least_change_taken_as_resolved": "0.2 eV"}, "barrier for electrons": {"bar": "missed, with only four measured junctions against the six needed, though those were 0.05 eV off on average", "least_change_taken_as_resolved": "0.2 eV"}}}, "limits": "The atoms are at rest and the interfaces abrupt. Each layer is taken as coherent and uniform, whether or not it could be grown so. This method's gaps are mostly too small, by up to about 0.3 eV in cubic III–V compounds, 0.5 in cubic II–VI ones and 0.9 in ZnO, so it can close a narrow gap that is really open. The random cells' standard errors are only from the scatter between them, and their edges aren't known to have converged with their size. A widely spread valley's centre is only a rough stand-in for a band edge, since real states lie below it. It depends a little on how the two programs' energies are matched, and on how far up its levels are counted. Alloys of very unlike anions can have partly localised states above their valence edge. The check against measurements was made without the larger cells, so it doesn't test that step.", "definition": "A barrier is the step in energy that a carrier meets in passing from the first layer into the second, as the mean of the superlattice's two interfaces. For electrons it is the second layer's conduction edge less the first's, and for holes the first layer's valence edge less the second's.", "barriers_eV": {"HSE06": {"electrons": 0.496, "holes": -0.527}, "HSE06 with spin–orbit coupling": {"electrons": 0.496, "holes": -0.596}}, "alignment_as_calculated": "of type II, with electrons in the first layer and holes in the second, whose edges lie 0.21 eV apart", "first_layer": {"material": "Si0.90625Sn0.09375", "cell": "one special quasirandom structure of 32 atoms, and 4 random cells of 256 for its edges", "unstrained_a_by_Vegards_law_A": 5.535, "mean_strain_in_plane_percent": 1.1, "strain_along_growth_axis_percent": -0.95, "mean_tensile_stress_in_plane_GPa": 1.9, "mean_bond_lengths_A": {"Si–Si": 2.38, "Si–Sn": 2.536, "Sn–Sn": 2.699}, "band_gap_eV": {"HSE06": 0.832, "HSE06 with spin–orbit coupling": 0.804}, "standard_errors_of_the_random_cells_mean_eV": {"valence_edge": 0.008, "conduction_edge": 0.002, "gap": 0.008}, "HSE06_valleys_above_conduction_edge_eV": {"Δ": [0.18, 0.18, 0.0], "X": [0.3, 0.3, 0.15], "L": [0.88, 0.88, 0.88, 0.88], "Γ": [1.95]}, "splitting_of_top_two_valence_bands_from_its_parents_under_this_strain_eV": 0.111, "small_cells_own_highest_level_above_the_valence_edge_eV": 0.03, "structure_before_relaxing": {"cell_A": [[7.914, 0.0, 0.0], [0.0, 7.914, 0.0], [0.0, 0.0, 10.957]], "symbols": ["Si", "Si", "Si", "Si", "Si", "Si", "Si", "Si", "Si", "Si", "Si", "Si", "Si", "Si", "Si", "Si", "Si", "Si", "Si", "Si", "Si", "Si", "Sn", "Si", "Si", "Si", "Si", "Si", "Si", "Sn", "Si", "Sn"], "positions_A": [[0.0, 0.0, 0.685], [1.978, 0.0, 2.054], [1.978, 1.978, 3.424], [0.0, 1.978, 4.793], [0.0, 0.0, 6.163], [1.978, 0.0, 7.533], [1.978, 1.978, 8.902], [0.0, 1.978, 10.272], [0.0, 3.957, 0.685], [1.978, 3.957, 2.054], [1.978, 5.935, 3.424], [0.0, 5.935, 4.793], [0.0, 3.957, 6.163], [1.978, 3.957, 7.533], [1.978, 5.935, 8.902], [0.0, 5.935, 10.272], [3.957, 0.0, 0.685], [5.935, 0.0, 2.054], [5.935, 1.978, 3.424], [3.957, 1.978, 4.793], [3.957, 0.0, 6.163], [5.935, 0.0, 7.533], [5.935, 1.978, 8.902], [3.957, 1.978, 10.272], [3.957, 3.957, 0.685], [5.935, 3.957, 2.054], [5.935, 5.935, 3.424], [3.957, 5.935, 4.793], [3.957, 3.957, 6.163], [5.935, 3.957, 7.533], [5.935, 5.935, 8.902], [3.957, 5.935, 10.272]]}, "structure_after_relaxing": {"cell_A": [[7.914, 0.0, 0.0], [0.0, 7.914, 0.0], [0.0, 0.0, 10.965]], "symbols": ["Si", "Si", "Si", "Si", "Si", "Si", "Si", "Si", "Si", "Si", "Si", "Si", "Si", "Si", "Si", "Si", "Si", "Si", "Si", "Si", "Si", "Si", "Sn", "Si", "Si", "Si", "Si", "Si", "Si", "Sn", "Si", "Sn"], "positions_A": [[0.043, -0.007, 0.738], [1.962, -0.002, 2.112], [1.96, 1.958, 3.426], [0.02, 1.958, 4.764], [0.023, -0.0, 6.11], [1.959, 0.012, 7.512], [1.97, 1.974, 8.917], [0.132, 1.97, 10.403], [0.022, 3.976, 0.714], [1.962, 3.959, 2.111], [1.978, 5.953, 3.404], [0.037, 5.947, 4.743], [0.132, 3.947, 6.017], [1.953, 3.939, 7.505], [1.867, 5.934, 8.805], [0.033, 5.962, 10.299], [3.921, 0.094, 0.837], [5.954, 0.02, 2.088], [5.954, 1.979, 3.453], [3.935, 1.958, 4.77], [3.937, -0.024, 6.14], [5.959, -0.081, 7.411], [5.927, 1.871, 9.02], [3.813, 1.966, 10.413], [3.936, 3.868, 0.811], [5.952, 3.936, 2.084], [5.934, 5.933, 3.425], [3.917, 5.946, 4.746], [3.819, 3.966, 6.048], [5.95, 4.042, 7.416], [6.065, 6.06, 8.902], [3.943, 5.955, 10.296]]}}, "second_layer": {"material": "Ge", "cell": "four atoms", "unstrained_a_by_Vegards_law_A": 5.65, "mean_strain_in_plane_percent": -0.96, "strain_along_growth_axis_percent": 0.76, "mean_tensile_stress_in_plane_GPa": -1.5, "mean_bond_lengths_A": {"Ge–Ge": 2.437}, "band_gap_eV": {"HSE06": 0.8, "HSE06 with spin–orbit coupling": 0.704}, "HSE06_valleys_above_conduction_edge_eV": {"L": [0.0, 0.0, 0.0, 0.0], "Δ": [0.13, 0.13, 0.3], "Γ": [0.17], "X": [0.34, 0.34, 0.48]}, "r2SCAN_splitting_of_top_two_valence_bands_eV": 0.078, "structure_before_relaxing": {"cell_A": [[3.957, 0.0, 0.0], [0.0, 3.957, 0.0], [0.0, 0.0, 5.701]], "symbols": ["Ge", "Ge", "Ge", "Ge"], "positions_A": [[0.0, 0.0, 0.713], [1.978, 0.0, 2.138], [1.978, 1.978, 3.563], [0.0, 1.978, 4.989]]}, "structure_after_relaxing": {"cell_A": [[3.957, 0.0, 0.0], [0.0, 3.957, 0.0], [0.0, 0.0, 5.693]], "symbols": ["Ge", "Ge", "Ge", "Ge"], "positions_A": [[0.0, -0.0, 0.712], [1.978, 0.0, 2.135], [1.978, 1.978, 3.558], [-0.0, 1.978, 4.981]]}}, "superlattice_before_relaxing": {"cell_A": [[7.914, 0.0, 0.0], [0.0, 7.914, 0.0], [0.0, 0.0, 33.526]], "symbols": ["Si", "Si", "Si", "Si", "Si", "Si", "Si", "Si", "Si", "Si", "Si", "Si", "Si", "Si", "Si", "Si", "Si", "Si", "Si", "Si", "Si", "Si", "Sn", "Si", "Si", "Si", "Si", "Si", "Si", "Sn", "Si", "Sn", "Si", "Si", "Si", "Si", "Si", "Si", "Si", "Si", "Si", "Si", "Si", "Si", "Si", "Si", "Si", "Si", "Ge", "Ge", "Ge", "Ge", "Ge", "Ge", "Ge", "Ge", "Ge", "Ge", "Ge", "Ge", "Ge", "Ge", "Ge", "Ge", "Ge", "Ge", "Ge", "Ge", "Ge", "Ge", "Ge", "Ge", "Ge", "Ge", "Ge", "Ge", "Ge", "Ge", "Ge", "Ge", "Ge", "Ge", "Ge", "Ge", "Ge", "Ge", "Ge", "Ge", "Ge", "Ge", "Ge", "Ge", "Ge", "Ge", "Ge", "Ge"], "positions_A": [[0.043, 7.907, 0.738], [1.962, 7.912, 2.112], [1.96, 1.958, 3.426], [0.02, 1.958, 4.764], [0.023, 7.914, 6.11], [1.959, 0.012, 7.512], [1.97, 1.974, 8.917], [0.132, 1.97, 10.403], [0.022, 3.976, 0.714], [1.962, 3.959, 2.111], [1.978, 5.953, 3.404], [0.037, 5.947, 4.743], [0.132, 3.947, 6.017], [1.953, 3.939, 7.505], [1.867, 5.934, 8.805], [0.033, 5.962, 10.299], [3.921, 0.094, 0.837], [5.954, 0.02, 2.088], [5.954, 1.979, 3.453], [3.935, 1.958, 4.77], [3.937, 7.89, 6.14], [5.959, 7.833, 7.411], [5.927, 1.871, 9.02], [3.813, 1.966, 10.413], [3.936, 3.868, 0.811], [5.952, 3.936, 2.084], [5.934, 5.933, 3.425], [3.917, 5.946, 4.746], [3.819, 3.966, 6.048], [5.95, 4.042, 7.416], [6.065, 6.06, 8.902], [3.943, 5.955, 10.296], [0.043, 7.907, 11.703], [1.962, 7.912, 13.077], [1.96, 1.958, 14.391], [0.02, 1.958, 15.729], [0.022, 3.976, 11.679], [1.962, 3.959, 13.076], [1.978, 5.953, 14.369], [0.037, 5.947, 15.708], [3.921, 0.094, 11.802], [5.954, 0.02, 13.053], [5.954, 1.979, 14.418], [3.935, 1.958, 15.735], [3.936, 3.868, 11.776], [5.952, 3.936, 13.049], [5.934, 5.933, 14.39], [3.917, 5.946, 15.711], [0.0, 0.0, 17.159], [1.978, 0.0, 18.582], [1.978, 1.978, 20.005], [0.0, 1.978, 21.429], [0.0, 0.0, 22.852], [1.978, 0.0, 24.275], [1.978, 1.978, 25.698], [0.0, 1.978, 27.121], [0.0, 0.0, 28.545], [1.978, 0.0, 29.968], [1.978, 1.978, 31.391], [0.0, 1.978, 32.814], [0.0, 3.957, 17.159], [1.978, 3.957, 18.582], [1.978, 5.935, 20.005], [0.0, 5.935, 21.429], [0.0, 3.957, 22.852], [1.978, 3.957, 24.275], [1.978, 5.935, 25.698], [0.0, 5.935, 27.121], [0.0, 3.957, 28.545], [1.978, 3.957, 29.968], [1.978, 5.935, 31.391], [0.0, 5.935, 32.814], [3.957, 0.0, 17.159], [5.935, 0.0, 18.582], [5.935, 1.978, 20.005], [3.957, 1.978, 21.429], [3.957, 0.0, 22.852], [5.935, 0.0, 24.275], [5.935, 1.978, 25.698], [3.957, 1.978, 27.121], [3.957, 0.0, 28.545], [5.935, 0.0, 29.968], [5.935, 1.978, 31.391], [3.957, 1.978, 32.814], [3.957, 3.957, 17.159], [5.935, 3.957, 18.582], [5.935, 5.935, 20.005], [3.957, 5.935, 21.429], [3.957, 3.957, 22.852], [5.935, 3.957, 24.275], [5.935, 5.935, 25.698], [3.957, 5.935, 27.121], [3.957, 3.957, 28.545], [5.935, 3.957, 29.968], [5.935, 5.935, 31.391], [3.957, 5.935, 32.814]]}, "superlattice_after_relaxing": {"cell_A": [[7.914, 0.0, 0.0], [0.0, 7.914, 0.0], [0.0, 0.0, 33.526]], "symbols": ["Si", "Si", "Si", "Si", "Si", "Si", "Si", "Si", "Si", "Si", "Si", "Si", "Si", "Si", "Si", "Si", "Si", "Si", "Si", "Si", "Si", "Si", "Sn", "Si", "Si", "Si", "Si", "Si", "Si", "Sn", "Si", "Sn", "Si", "Si", "Si", "Si", "Si", "Si", "Si", "Si", "Si", "Si", "Si", "Si", "Si", "Si", "Si", "Si", "Ge", "Ge", "Ge", "Ge", "Ge", "Ge", "Ge", "Ge", "Ge", "Ge", "Ge", "Ge", "Ge", "Ge", "Ge", "Ge", "Ge", "Ge", "Ge", "Ge", "Ge", "Ge", "Ge", "Ge", "Ge", "Ge", "Ge", "Ge", "Ge", "Ge", "Ge", "Ge", "Ge", "Ge", "Ge", "Ge", "Ge", "Ge", "Ge", "Ge", "Ge", "Ge", "Ge", "Ge", "Ge", "Ge", "Ge", "Ge"], "positions_A": [[-0.017, 7.912, 0.734], [1.985, 7.915, 2.011], [1.992, 1.942, 3.374], [0.028, 1.95, 4.707], [0.029, 7.919, 6.085], [1.956, 0.015, 7.501], [1.969, 1.974, 8.909], [0.139, 1.969, 10.403], [-0.006, 3.948, 0.755], [1.985, 3.946, 2.066], [1.981, 5.96, 3.345], [0.053, 5.949, 4.721], [0.141, 3.937, 5.984], [1.95, 3.934, 7.492], [1.864, 5.935, 8.79], [0.038, 5.968, 10.291], [3.975, -0.006, 0.723], [5.93, -0.008, 2.091], [5.924, 1.972, 3.431], [3.93, 1.951, 4.766], [3.932, 7.887, 6.133], [5.963, 7.836, 7.396], [5.927, 1.869, 9.019], [3.804, 1.963, 10.416], [3.965, 3.952, 0.744], [5.931, 3.954, 2.095], [5.933, 5.93, 3.445], [3.903, 5.948, 4.731], [3.812, 3.966, 6.035], [5.956, 4.039, 7.398], [6.068, 6.063, 8.892], [3.938, 5.962, 10.29], [0.057, 7.906, 11.711], [1.955, 7.911, 13.138], [1.948, 1.996, 14.428], [-0.008, 1.989, 15.764], [0.027, 3.983, 11.668], [1.956, 3.971, 13.083], [1.975, 5.929, 14.436], [-0.019, 5.934, 15.728], [3.903, 0.095, 11.819], [5.958, 0.027, 13.035], [5.967, 1.985, 14.397], [3.964, 1.989, 15.708], [3.93, 3.872, 11.772], [5.956, 3.94, 13.027], [5.936, 5.938, 14.356], [3.973, 5.935, 15.721], [-0.01, -0.004, 17.114], [1.983, -0.001, 18.535], [1.98, 1.981, 19.968], [0.003, 1.98, 21.409], [0.002, 0.002, 22.845], [1.977, 0.0, 24.282], [1.978, 1.977, 25.715], [0.002, 1.975, 27.15], [0.003, -0.003, 28.585], [1.978, -0.005, 30.025], [1.978, 1.975, 31.459], [-0.012, 1.978, 32.888], [-0.014, 3.97, 17.125], [1.984, 3.966, 18.539], [1.984, 5.94, 19.976], [0.002, 5.939, 21.409], [0.001, 3.959, 22.844], [1.977, 3.956, 24.282], [1.978, 5.936, 25.713], [0.002, 5.934, 27.148], [0.004, 3.954, 28.58], [1.978, 3.952, 30.022], [1.977, 5.929, 31.458], [-0.008, 5.925, 32.894], [3.964, 0.008, 17.092], [5.929, 0.004, 18.551], [5.933, 1.98, 19.985], [3.952, 1.98, 21.413], [3.955, 0.004, 22.85], [5.936, 0.001, 24.28], [5.936, 1.978, 25.716], [3.956, 1.975, 27.15], [3.955, -0.004, 28.586], [5.937, -0.006, 30.016], [5.937, 1.98, 31.437], [3.97, 1.978, 32.884], [3.969, 3.959, 17.102], [5.929, 3.962, 18.562], [5.928, 5.942, 19.986], [3.954, 5.939, 21.42], [3.955, 3.957, 22.849], [5.936, 3.956, 24.28], [5.936, 5.935, 25.715], [3.956, 5.934, 27.148], [3.954, 3.955, 28.581], [5.937, 3.954, 30.005], [5.939, 5.924, 31.442], [3.967, 5.925, 32.884]]}, "run_times": ["r²SCAN+rVV10 relaxation of the 32-atom cell in our DFT code (32 atoms): 10 s on 16 vCPUs (AMD EPYC).", "HSE06 levels of the 32-atom cell in our DFT code (32 atoms): 25 s on 16 vCPUs (AMD EPYC).", "r²SCAN+rVV10 relaxation of a random cell of 256 atoms in our DFT code, 4 runs (256 atoms): 97 to 175 s each on 32 vCPUs (Intel Xeon).", "HSE06 levels of a random cell of 256 atoms in our DFT code, 4 runs (256 atoms): 14 to 20 s each on one H200."]}